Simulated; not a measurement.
{"formula": "BaAu7Ge2", "space_group": "Cmmm", "property": "electric field gradients and quadrupole couplings", "method": {"name": "r²SCAN", "program": "dft", "known_error": "These runs use's own PAW data, which differ from the ground state's."}, "notes": ["The gradients are for atoms at rest. Vzz is the tensor's principal value of largest size. A coupling is the size of eQVzz/h, for the isotope's tabulated quadrupole moment Q (Stone, IAEA, INDC(NDS)-0833, 2021). A site's number counts its element's sites in the structure's order.", "Spin–orbit coupling is left out, which can move the gradients at and beside Au. In our tests it moved some heavy elements' by next to nothing, and Bi's in Bi₂Se₃ by over half."], "caution": "Some of these results are doubtful; see the notes after them.", "structure": {"cell": {"a": 9.176, "b": 10.934, "c": 4.599}, "sites": [["Ba", "2a", 0, 0, 0], ["Au", "2c", 0.5, 0, 0.5], ["Au", "4i", 0, 0.3462, 0], ["Au", "8q", 0.2308, 0.1232, 0.5], ["Ge", "4j", 0, 0.249, 0.5]], "relaxed_in": "r²SCAN", "starting_structure": "a calculated one from the Alexandria database"}, "values": {"sites": {"Ba": {"Vzz_1e21_V_per_m2": -8.71, "asymmetry": 0.09, "isotope": "137Ba", "quadrupole_coupling_size_MHz": 49.7, "highest_NQR_line_MHz": 24.9}, "Au1": {"Vzz_1e21_V_per_m2": 9.16, "asymmetry": 0.47, "Vzz_axis": "along c", "isotope": "197Au", "quadrupole_coupling_size_MHz": 121, "highest_NQR_line_MHz": 62.8}, "Au2": {"Vzz_1e21_V_per_m2": -27.4, "asymmetry": 0.34, "Vzz_axis": "along c", "isotope": "197Au", "quadrupole_coupling_size_MHz": 362, "highest_NQR_line_MHz": 185}, "Au3": {"Vzz_1e21_V_per_m2": 33.4, "asymmetry": 0.83, "Vzz_axis": "along c", "isotope": "197Au", "quadrupole_coupling_size_MHz": 442, "highest_NQR_line_MHz": 245}, "Ge": {"Vzz_1e21_V_per_m2": -2.55, "asymmetry": 0.47, "isotope": "73Ge", "quadrupole_coupling_size_MHz": 12.1, "highest_NQR_line_MHz": 1.98}}}, "ground_state": {"method": "r²SCAN", "program": "dft", "energy_above_hull_meV_per_atom": 70, "magnetic_order": "none"}, "notes_on_the_results": {"notes": ["By Löwdin's projections in the DFT code, Au1's d orbitals hold 9.66 electrons, and dxy + dx²−y² − (dxz + dyz)/2 − dz² is −0.06, with z along the axis of Vzz; Au2's d orbitals hold 9.70 electrons, and dxy + dx²−y² − (dxz + dyz)/2 − dz² is +0.13, with z along the axis of Vzz; Au3's d orbitals hold 9.69 electrons, and dxy + dx²−y² − (dxz + dyz)/2 − dz² is −0.11, with z along the axis of Vzz. These counts move charge from anions to cations, so they compare only between sites with like neighbours, and to about 0.03 electron. A positive imbalance makes Vzz more positive, but uneven p orbitals, which aren't counted, often outweigh it.", "The gradient at Au1, Au2 and Au3 is less sure than the known error says. Those of linear gold(I) were 11 to 38% too small, and those of square-planar gold(III) up to 1.9 mm/s off, most of all where the measured one is near zero.", "At Ba and Ge, a coarser mesh of k-points may change the gradient by up to a quarter, or by 0.04 × 10²¹ V/m² where it is small.", "Where the asymmetry is near 1, Vzz's sign and axis say little."]}, "run_times": {"this_property": ["r²SCAN single point with electric field gradients (10 atoms, 1,782 k-points): 58 s on 16 vCPUs (Intel Xeon).", "r²SCAN single point with electric field gradients on a coarser k-mesh as a check (10 atoms, 784 k-points): 97 s on 4 vCPUs (Intel Xeon).", "r²SCAN single point (10 atoms, 384 k-points): 27 s on 4 vCPUs (AMD EPYC).", "Together these used 24 vCPU-minutes."]}}